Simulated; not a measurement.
{"formula": "Ge2SeS", "space_group": "R3m", "property": "infrared spectrum", "method": {"name": "r²SCAN+rVV10, from the harmonic vibrations at Γ and the Born charges, with the response to a field in r²SCAN", "program": "dft", "known_error": "In our tests of r²SCAN on 200 measured infrared and Raman lines of 41 crystals, half of the frequencies were within 1.6% and nine in ten within 7%, soft ones worst, but no intensity was compared with a measurement."}, "notes": ["By symmetry, the optical modes are 3A1 + 3E, seen in both Raman and infrared spectra.", "Only a few kinds of bond are examined in naming a mode's motion, so it may also stretch others.", "The lines are at their harmonic, transverse frequencies. Stability away from Γ wasn't calculated. Intensities are areas, averaged over directions and for a mole of the formula as it's written. A relative one has the largest as 100. Brackets give the direction of the field that is absorbed. Only the main shares of the kinetic energy are given."], "caution": "The crystal's structure or ground state is in some doubt; see the notes after the results.", "values": {"infrared_active_lines": 6, "strongest_line_cm-1": 228, "its_intensity_km_per_mol": 543, "total_intensity_km_per_mol": 874, "highest_polar_longitudinal_frequency_cm-1": 355, "lines": [{"frequency_cm-1": 34, "symmetry": "E (⊥ c)", "relative_intensity": 0, "raman_active": true, "kinetic_energy": "Ge 62%, Se 21%, S 17%"}, {"frequency_cm-1": 56, "symmetry": "A1 (∥ c)", "relative_intensity": 0, "raman_active": true, "kinetic_energy": "Ge 59%, Se 22%, S 19%"}, {"frequency_cm-1": 189, "symmetry": "E (⊥ c)", "relative_intensity": 47, "raman_active": true, "kinetic_energy": "Ge 52%, Se 48%", "motion": "stretches Ge–Se"}, {"frequency_cm-1": 228, "symmetry": "E (⊥ c)", "relative_intensity": 100, "raman_active": true, "kinetic_energy": "S 70%, Ge 30%", "motion": "stretches Ge–S"}, {"frequency_cm-1": 279, "symmetry": "A1 (∥ c)", "relative_intensity": 7, "raman_active": true, "kinetic_energy": "Ge 53%, Se 47%", "motion": "stretches Ge–Se"}, {"frequency_cm-1": 350, "symmetry": "A1 (∥ c)", "relative_intensity": 7, "raman_active": true, "kinetic_energy": "S 68%, Ge 31%", "motion": "stretches Ge–S"}]}, "structure": {"cell": {"a": 3.591, "c": 26.787}, "sites": [["Ge", "3a", 0, 0, 0], ["Ge", "3a", 0, 0, 0.164], ["Se", "3a", 0, 0, 0.5513], ["S", "3a", 0, 0, 0.3819]], "relaxed_in": "r²SCAN+rVV10", "starting_structure": "a calculated one from the Alexandria database"}, "ground_state": {"method": "r²SCAN+rVV10", "program": "dft", "energy_above_hull_meV_per_atom": 96, "magnetic_order": "none"}, "notes_on_the_results": {"notes": ["The Born charges, as means over directions and each element's atoms, are 1.91 for Ge, −1.78 for Se and −2.04 for S. A line's dipole needn't follow from the mean Born charges, since their principal values run from 0.98 to 2.49 for Ge, from −2.11 to −1.10 for Se and from −2.55 to −1.01 for S.", "The remaining notes are on the crystal's structure and ground state.", "Another structure of this formula, one from the Materials Project in space group Pmc2_1, lies 65 meV per atom below the crystal.", "In r²SCAN+rVV10, a gap as narrow as this crystal's is often half the real one, or less."]}, "run_times": {"this_property": ["r²SCAN+rVV10 finite-difference Γ-point phonons with their ground state (4 atoms, 338 k-points): 39 s on 16 vCPUs (AMD EPYC).", "r²SCAN DFPT permittivity and Born charges with their ground state (4 atoms, 338 k-points, further k-points of its own for the field's response): 65 s on 4 vCPUs (AMD EPYC).", "Together these used 15 vCPU-minutes."]}}